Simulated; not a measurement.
{"series": "TiF4* + Al* → TiF3* + AlF* on Al₃Ti(110)", "what_changes": "the layer that covers the face", "about": "These values are gathered from the members' own records, and the series may have further members that aren't given here. A pair of members is compared in the methods that have both. The methods disagree on it if two put it in opposite orders, each by more than any stated margin, and it's otherwise too close to tell if one is within that margin. Signs are counted likewise. A percentage is null where the mean size is within the margin. Agreement between methods doesn't show that they're right.", "quantities": [{"quantity": "the top above the reactants, in eV", "methods_and_checks": ["Plane-wave PAW DFT. rev-vdW-DF2 made the structures and vibrations, from starts that learned potentials proposed, and r²SCAN+rVV10, optB88-vdW and RPBE are single points on those structures. optB88-vdW is close kin to rev-vdW-DF2, so their agreement shows little. RPBE has no dispersion, so it binds large fragments too weakly, to the slab and to each other. A star marks what is adsorbed. Energies are electronic, with no zero-point energy unless they say so. PET-MAD ran with D3 dispersion. A covered cell keeps its whole layer, and no barrier to getting through that is counted. Against 15 barriers of small molecules on Ru, Rh, Ir and NiAl, derived from measurements (three are those of functionals that match molecular beams, one of them RPBE), the mean absolute error was 0.41 eV (46% of the mean size) in rev-vdW-DF2, 0.50 (55%) in r²SCAN+rVV10, 0.35 (39%) in optB88-vdW and 0.16 (18%) in RPBE. On average rev-vdW-DF2 put the 7 from the gas 0.56 eV (77%) too low, the 5 splittings on the surface 0.29 eV (31%) too low and the 3 recombinations 0.28 eV (22%) too high. In rev-vdW-DF2, 29 differences between them of over 0.2 eV (0.87 on average) were 58% off, and 86% had the right sign. So rev-vdW-DF2 missed our pass mark (0.2 eV and 25%, with differences under 50% off and 85% right in sign). RPBE met it. Trends between faces are barely tested. No measured case had a halogen, a precursor or a large ligand, or was on Mo or a silicide. That check is of clean faces. Among spectators only two values were checked, water's binding among O on Ru and CO's barrier to burning among O on Rh (with 0.44 of a layer, against the measured 0.5), and the mean absolute error was 0.18 eV (20% of the mean size) in rev-vdW-DF2, 0.33 (37%) in r²SCAN+rVV10, 0.18 (21%) in optB88-vdW and 0.27 (30%) in RPBE. These are too few for a pass."], "members": [{"member": "none", "rev-vdW-DF2": 0.89, "r²SCAN+rVV10": 0.82, "optB88-vdW": 0.89, "RPBE": 0.87}, {"member": "Al*, 24 in the cell, or 17.1 a nm²", "note": "The reactants are still whole on both sides of this saddle, so it only changes how they're bound. Its own record lists doubts. ", "r²SCAN+rVV10": 0.09, "optB88-vdW": 0.14, "RPBE": -0.15}]}]}